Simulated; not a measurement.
{"formula": "TaON", "space_group": "C2/m", "property": "quasiparticle band gap", "method": {"name": "G₀W₀ from r²SCAN, without phonons or spin–orbit coupling, but for the values that name the coupling", "program": "dft", "known_error": "In our tests on 47 oxides of early transition metals, G₀W₀ from r²SCAN was nearly always too wide: by 0.3 eV on average against ten band gaps, and by 1.2 against 37 edges of absorption. With Ti, V or Cr that is probably partly because our basis is incomplete."}, "notes": ["For the gap with spin–orbit coupling, each band edge is moved as the coupling moves it in r²SCAN.", "The DFT code gives the quasiparticle levels, and our own scripts extrapolate them in plane waves and k-points and interpolate them onto a denser mesh of k-points.", "Coordinates of k are in the reciprocal axes of the conventional cell.", "The remaining notes are on the crystal's structure and ground state.", "A real form can lie above another if it is made at high pressure or temperature. DFT can also misrank two forms, as r²SCAN puts rutile above anatase, and hcp Co above bcc."], "structure": {"cell": {"a": 13.063, "b": 3.857, "c": 6.722, "beta": 107.68}, "sites": [["Ta", "4i", 0.1023, 0, 0.2078], ["Ta", "4i", 0.1885, 0, 0.8049], ["O", "4i", 0.1403, 0, 0.5065], ["O", "4i", 0.3649, 0, 0.7892], ["N", "4i", 0.0543, 0, 0.863], ["N", "4i", 0.2586, 0, 0.1476]], "relaxed_in": "r²SCAN", "starting_structure": "a measured one from the Crystallography Open Database"}, "values": {"band_gap_eV": 3.5, "gap_type": "indirect", "valence_top_at": "near k = (0, 0.33, 0)", "conduction_bottom_at": "near k = (0.21, 0, 0.21)", "least_direct_gap_eV": 3.75, "least_direct_gap_at": "zone-boundary point k = (1, 0, 0)", "numerical_error_eV": 0.06, "quasiparticle_weight_at_valence_top": 0.77, "quasiparticle_weight_at_conduction_bottom": 0.79, "gap_between_the_same_states_in_r²SCAN_eV": 2.64, "gap_between_the_same_states_with_bare_exchange_eV": 10.7, "band_gap_with_spin_orbit_eV": 3.5, "least_direct_gap_with_spin_orbit_eV": 3.7}, "measured": ["Measured: band gap 2.03 eV (powder, optical).", "Measured: smallest direct gap 2.59 eV (powder, optical)."], "ground_state": {"method": "r²SCAN", "program": "dft", "energy_above_hull_meV_per_atom": 42, "band_gap_eV": 2.64, "band_gap_with_spin_orbit_eV": 2.63, "magnetic_order": "none"}, "notes_on_the_results": {"notes": ["On 48 k-points, with the screening and the empty bands cut off at 100 eV, G₀W₀'s gap is an unconverged 3.26 eV. Extrapolating the mesh, from 16 and 48 points, changes that by 0.00 eV. Extrapolating the basis, by runs with harder PAW files and cutoffs of up to 260 eV on a coarser mesh, and by a remainder that is fitted to higher cutoffs in small cells, changes it by +0.25 eV. An edge lies between the mesh's points, where the correction is interpolated. The numerical error is about ±0.06 eV, mostly from the basis.", "Spin–orbit coupling changes r²SCAN's gap by under 0.02 eV.", "The remaining notes are on the crystal's structure and ground state.", "The crystal lies 42 meV per atom above another structure of this formula, a measured one (COD 1525454) in space group P2_1/c."]}, "run_times": {"this_property": ["G₀W₀@r²SCAN quasiparticle energies with their ground state, 4 runs (12 atoms): from 10 s (4 k-points, 414 bands, 100 eV screening cutoff) to 34 s (4 k-points, 852 bands, 165 eV screening cutoff) on 4 vCPUs (AMD EPYC), summing to 85 s.", "G₀W₀@r²SCAN quasiparticle energies with their ground state, 2 runs (12 atoms): 27 s (48 k-points, 414 bands, 100 eV screening cutoff) and 31 s (4 k-points, 1,612 bands, 260 eV screening cutoff) on 16 vCPUs (AMD EPYC).", "r²SCAN single point with band energies, 2 runs (12 atoms, 72 k-points): 7 s (bands at 2 k-points) and 8 s (bands at 15 k-points) on 4 vCPUs (AMD EPYC).", "r²SCAN+SOC single point with band energies (12 atoms, 72 k-points, with a search for the band edges over many further k-points): 13 s on 16 vCPUs (AMD EPYC).", "Together these used 26 vCPU-minutes."]}}